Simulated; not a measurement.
{"formula": "Ba2FeIr3O12", "space_group": "R-3m", "property": "relaxed structure and formation energy", "method": {"name": "r²SCAN", "program": "our DFT code", "known_error": "On oxides and halides in our tests, it missed measured formation enthalpies by 0.07 eV per atom and volumes by 1% on average. Its competing phases and elements may have used any of our builds. Put on one zero, their energies agreed within 0.13 meV per atom in nine of ten, but about one magnetic run in fifty ended in another state."}, "notes": ["A learned potential took the relaxation's first steps, and DFT finished it. No distortion of lower symmetry was looked for, except any that an order of spins or orbitals brings, so the crystal may be unstable against one.", "The values with spin–orbit coupling rest on a further run, with no atom moved and the spins started along c. All the others leave it out. In our tests on six compounds, our DFT code and VASP differed by 0.01 eV per atom on average in the coupling's effect on the formation energy.", "The hull is built from a list of measured and predicted phases of these elements, in the same method. Most of those were relaxed by a learned potential and then loosely by DFT, which in a few left the potential's cell as it was.", "In our tests the cohesive energies of 22 transition metals missed by 0.4 eV per atom on average, and a compound carries its elements' errors in proportion.", "The states at the Fermi level are averaged over about 0.1 eV.", "A label such as O1 counts that element's sites, in the structure's order.", "Our list of phases has no other structure of this formula, so none was compared.", "Without a U, r²SCAN can turn an insulating oxide or halide with moments into a metal.", "The magnetic orders were compared without spin–orbit coupling, which is strong on Ir, and can change which is lowest.", "r²SCAN can give a metal moments that are too large, or that the real one lacks, and can choose the wrong order."], "caution": "Some of these results are doubtful; see the notes after them.", "values": {"formation_energy_eV_per_atom": -1.471, "energy_above_hull_meV_per_atom": 37, "cohesive_energy_eV_per_atom": 5.04, "band_gap_eV": 0.0, "states_at_fermi_level_per_eV_per_atom": 0.23, "unenhanced_sommerfeld_coefficient_mJ_per_K2_per_mol_of_atoms": 0.54, "density_g_per_cm3": 7.58, "volume_Å3_per_atom": 13.38, "magnetic_order": "ferrimagnetic", "kind_of_order_is_decided_in_this_method": false, "net_moment_μB_per_formula_unit": 1.02, "formation_energy_with_spin_orbit_eV_per_atom": -1.489, "band_gap_with_spin_orbit_eV": 0.0, "states_at_fermi_level_with_spin_orbit_per_eV_per_atom": 0.29, "dimensions_of_bonding": 3, "is_polar": false, "nearest_neighbours_Å": {"Fe–O": 1.83, "Ir–O": 1.89, "Ba–O": 2.86}, "neighbours": {"Ba": "9 O (3 at 2.86, 3 at 3.04 and 3 at 3.06 Å) [6 more O at 3.60 Å]", "Fe": "6 O at 1.83 Å [FeO₆ octahedron, angles 86 to 94°]", "Ir": "6 O (2 at 1.89 and 4 at 1.96 Å) [IrO₆ octahedron, angles 82 to 98°]", "O1": "1 Fe at 1.83 Å, 1 Ir at 1.89 Å (Fe–O–Ir 137°) and 1 Ba at 2.86 Å", "O2": "2 Ir at 1.96 Å (128° apart) and 2 Ba at 3.04 and 3.06 Å"}, "shortest_distances_of_other_pairs_Å": {"Fe–Ir": 3.47, "Ir–Ir": 3.52, "Ba–Ir": 3.78}, "lowest_mixture_of_other_formulas": [{"formula": "BaFeIrO6", "space_group": "P312", "share_of_atoms": 0.5, "formation_energy_eV_per_atom": -1.586, "structure_is_from": "Alexandria"}, {"formula": "Ba4Ir6O19", "space_group": "I23", "share_of_atoms": 0.302, "formation_energy_eV_per_atom": -1.574, "structure_is_by_analogy": true}, {"formula": "Ba2Ir7O18", "space_group": "P-1", "share_of_atoms": 0.188, "formation_energy_eV_per_atom": -1.274, "structure_is_by_analogy": true}, {"formula": "O2", "space_group": "C2/m", "share_of_atoms": 0.01, "formation_energy_eV_per_atom": -0.028, "structure_is_from": "the Materials Project"}], "energy_above_that_mixture_meV_per_atom": 37}, "structure": {"cell": {"a": 7.031, "c": 16.877}, "sites": [["Ba", "6c", 0, 0, 0.3556], ["Fe", "3a", 0, 0, 0], ["Ir", "9d", 0.5, 0, 0.5], ["O", "18h", 0.1271, 0.8729, 0.9418], ["O", "18h", 0.1343, 0.8657, 0.2022]], "relaxed_in": "r²SCAN", "before_relaxation": {"source": "a calculated one from the Alexandria database", "space_group": "R-3m", "cell": {"a": 7.182, "c": 17.236}, "sites": [["Ba", "6c", 0, 0, 0.3826], ["Fe", "3a", 0, 0, 0], ["Ir", "9d", 0.5, 0, 0.5], ["O", "18h", 0.1386, 0.8614, 0.9421], ["O", "18h", 0.1406, 0.8594, 0.1867]]}}, "notes_on_the_results": {"notes": ["The crystal's relaxation moved far from the starting structure.", "Through its 9 O, Ba shares faces with 3 Ir, edges with 3 Ba, and corners with 3 Fe and 6 Ir. Through its 6 O, Fe shares corners with 6 Ba and 6 Ir. Through its 6 O, Ir shares faces with 2 Ba, and corners with 4 Ba, 2 Fe and 4 Ir (Ir–O–Ir 128°).", "The formation energy is relative to bcc Ba, ferromagnetic bcc Fe, fcc Ir and O₂ molecules.", "The magnetic order is undecided, since the lowest states are too close to rank with confidence."]}, "run_times": {"relaxation_and_ground_state": ["The learned potential PET-OMat, first guess at the structure, which DFT may not use (18 atoms): 7 s on 4 vCPUs (AMD EPYC).", "Our DFT code, r²SCAN single point (18 atoms, 50 k-points, spin-polarised): 49 s on 4 vCPUs (AMD EPYC).", "Our DFT code, r²SCAN relaxation, 6 runs (spin-polarised): from 23 s (18 atoms, 196 k-points, 8 steps) to 99 s (36 atoms, 36 k-points, 9 steps) on 16 vCPUs (AMD EPYC), summing to 5.1 min.", "Our DFT code, r²SCAN single point, 5 runs (18 atoms, light settings): from 11 s (80 k-points, spin-polarised) to 46 s (5×5×5 k-mesh, spin-polarised) on 4 vCPUs, summing to 2.3 min.", "Our DFT code, r²SCAN single point, 22 runs (spin-polarised): from 7 s (18 atoms, 5×5×5 k-mesh, light settings) to 85 s (36 atoms, 216 k-points) on 16 vCPUs (AMD EPYC), summing to 8.3 min.", "Our DFT code, r²SCAN single point with band energies, 2 runs (18 atoms, 432 k-points, spin-polarised): 21 s (bands at 25 k-points) and 33 s (bands at 111 k-points) on 16 vCPUs (AMD EPYC).", "Our DFT code, r²SCAN single point with density of states (18 atoms, 80 k-points, 640-point k-mesh for the density of states, spin-polarised): 14 s on 16 vCPUs (AMD EPYC).", "Our DFT code, r²SCAN+SOC single point with density of states (18 atoms, 80 k-points, 640-point k-mesh for the density of states): 50 s on 16 vCPUs (AMD EPYC).", "Together these used 4.3 vCPU-hours."]}}